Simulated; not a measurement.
{"material": "amorphous Ge₂₄Sb₂₄Si₂₁Te₃₁", "family": "selector and phase-change alloys", "design": {"base": "Ge", "second": "Sb", "second_percent": 24, "third": "Te", "third_percent": 31, "fourth": "Si", "fourth_percent": 21}, "nominal_atomic_percent": {"Ge": 24.0, "Sb": 24.0, "Si": 21.0, "Te": 31.0}, "method": "One cell of this glass, which learned potentials quenched from the melt and DFT then relaxed. One cell's values scatter about the glass's. The melts were cooled under a load, which was chosen to bring six trial glasses near their measured densities. So fast a quench leaves more disorder than a real glass has, and the composition may really crystallise or unmix. VASP then calculated the cells in r²SCAN+rVV10 at one k-point, without spin. A cell counts as relaxed if no force is over 0.15 eV/Å. A learned potential proposes how the ions follow a strain or a field, and directions in which it slides are pinned. That can leave one cell's modulus a fifth too high. The moduli are Voigt's averages, an upper bound. Neighbours are counted within 0.4 Å of the sum of their covalent radii but not across four-membered rings, and their means are over the atoms. The mean bond length averages each kind of bond's median. The formation energy is from the elements' crystals and molecules, whose runs had their own cutoff and k-meshes, with no correction. The electrons' responses are plain r²SCAN's. The spectrum is of independent electrons on a finer mesh, with the empty bands raised by HSE06's shift. Tauc's line is fitted where α is 100,000 to 400,000 per cm. The index is at 1550 nm, from that spectrum alone. The index leaves out the defects' absorption, below the Tauc gap or under 0.25 eV in r²SCAN. A nearly gapless cell's index can be a fifth from the others'.", "check_against_measurements": {"summary": "Against measurements on chalcogenide films and glasses, this method's mean error, and its root-mean-square error in a change, were: density 3% low and 4% (32 cases, and 1 with no value); Young's modulus 14% low and 20% (32 cases); index 7% high and 11% (18 cases); dielectric constant κ 4% high and 24% (8 cases, and 2 with no value); Tauc gap 22% low and 29% (27 cases). Over amorphous materials of all sorts, they were 1% high and 2% for 50 bond lengths, and 1% high and 13% for 53 coordination numbers. Between like materials the Tauc gap did no better than predicting no change. There were too few cases to judge dielectric constant κ. No formation energy or thermal conductivity was compared.", "properties": {"density": {"bar": "met", "least_change_taken_as_resolved": "10%"}, "Young's modulus": {"bar": "missed, with an error in a change of 20%, against a bar of 13% and 44% for predicting no change", "least_change_taken_as_resolved": "22%"}, "refractive index": {"bar": "missed, with an error in a change of 11%, against a bar of 3.5% and 22% for predicting no change", "least_change_taken_as_resolved": "13%"}, "mean bond length": {"bar": "missed, with an error in a change of 2.7% among films, against a bar of 2% and 22% for predicting no change", "least_change_taken_as_resolved": "4%"}, "mean coordination number": {"bar": "missed, with an error in a change of 13% (15% among films), against a bar of 10% and 69% for predicting no change", "least_change_taken_as_resolved": "17%"}}, "failed": {"Tauc gap, between like materials": "an error in a change of 29%, against a bar of 9% and 24% for predicting no change"}}, "atoms_in_the_cell": {"Ge": 24, "Sb": 24, "Si": 21, "Te": 31}, "density_g_per_cm3": 5.115, "youngs_modulus_gpa": 36.1, "mean_coordination": 3.18, "mean_bond_length_angstrom": 2.628, "formation_energy_ev_per_atom": 0.104, "refractive_index": 4.505, "tauc_gap_ev": 0.588, "bulk_modulus_gpa": 23.284, "shear_modulus_gpa": 14.538, "hse06_gap_between_levels_at_gamma_ev": 0.548, "failures": ["It gave no response to a field. The electrons didn't reach self-consistency."], "structure_from_the_learned_potential": {"cubic_cell_side_angstrom": 14.34, "positions_angstrom": {"Ge": [[6.107, 1.416, 1.639], [10.364, 13.484, 6.443], [13.726, 10.206, 5.417], [11.364, 5.547, 10.76], [0.712, 8.371, 10.487], [13.342, 1.306, 8.803], [14.156, 13.862, 7.32], [1.096, 2.302, 14.087], [8.664, 7.981, 7.363], [11.145, 1.47, 9.967], [0.005, 0.69, 10.883], [11.089, 7.801, 7.057], [0.085, 3.283, 7.958], [2.012, 11.901, 10.241], [1.718, 8.523, 8.231], [13.559, 12.263, 4.078], [6.134, 10.32, 11.481], [0.672, 5.924, 10.649], [2.995, 2.457, 4.605], [2.619, 4.235, 0.245], [5.074, 2.174, 11.783], [13.707, 2.535, 12.35], [3.495, 6.994, 2.38], [9.963, 13.966, 8.861]], "Sb": [[0.38, 12.914, 0.465], [3.565, 0.833, 8.966], [5.824, 13.159, 2.544], [11.243, 8.992, 12.472], [9.317, 10.58, 3.734], [6.346, 2.002, 7.92], [10.44, 7.511, 2.646], [2.11, 6.847, 13.955], [2.324, 0.018, 6.418], [6.047, 12.738, 12.53], [7.584, 10.451, 7.424], [0.132, 8.348, 3.692], [6.895, 9.333, 13.877], [12.79, 8.876, 1.383], [8.402, 2.603, 5.555], [4.94, 11.357, 0.453], [12.697, 13.253, 12.083], [8.574, 4.23, 3.071], [7.376, 14.106, 9.432], [3.408, 11.624, 6.182], [12.271, 1.934, 4.364], [8.724, 13.322, 2.752], [1.64, 12.88, 3.069], [11.294, 1.357, 12.684]], "Si": [[9.763, 6.928, 11.793], [14.008, 5.561, 8.526], [12.726, 8.788, 10.258], [11.129, 12.294, 10.178], [11.795, 10.056, 6.889], [2.417, 3.131, 8.569], [8.009, 10.09, 10.034], [9.852, 11.168, 6.232], [0.229, 11.832, 8.574], [9.745, 10.86, 11.401], [13.357, 4.914, 12.027], [2.119, 9.902, 11.593], [12.152, 6.879, 8.971], [8.109, 3.736, 11.458], [4.226, 8.92, 11.136], [12.564, 13.916, 5.515], [6.18, 7.557, 4.302], [8.569, 0.046, 5.157], [12.51, 10.793, 9.019], [1.218, 10.511, 6.959], [2.17, 14.163, 10.98]], "Te": [[11.01, 2.994, 6.604], [2.387, 10.159, 3.156], [9.825, 3.783, 9.548], [7.527, 6.146, 5.936], [5.143, 3.427, 14.242], [8.635, 2.103, 1.26], [6.515, 13.66, 6.489], [1.357, 10.038, 13.957], [5.73, 2.593, 3.913], [6.578, 10.054, 4.162], [14.242, 1.259, 1.788], [11.765, 6.497, 4.918], [4.289, 11.776, 8.932], [3.847, 7.536, 5.085], [4.947, 7.277, 12.953], [3.863, 4.041, 6.708], [2.608, 4.218, 10.873], [12.192, 11.711, 1.875], [4.177, 7.774, 8.858], [8.744, 12.042, 13.42], [6.038, 4.255, 10.176], [0.907, 6.623, 6.662], [2.792, 0.234, 13.428], [2.277, 4.628, 2.801], [8.617, 5.323, 13.365], [7.728, 1.343, 12.156], [0.177, 3.343, 5.349], [7.982, 7.49, 9.963], [13.636, 5.842, 0.007], [11.169, 4.745, 2.036], [6.158, 6.495, 2.038]]}}, "structure_relaxed_by_dft": {"cubic_cell_side_angstrom": 14.407, "positions_angstrom": {"Ge": [[5.921, 1.12, 1.321], [10.405, 13.537, 6.539], [13.768, 10.27, 5.446], [11.408, 5.573, 10.68], [0.73, 8.43, 10.516], [13.393, 1.398, 8.833], [14.192, 13.971, 7.379], [1.083, 2.285, 14.228], [8.741, 7.958, 7.467], [11.208, 1.51, 10.021], [0.011, 0.82, 10.921], [11.168, 7.849, 7.066], [0.059, 3.359, 7.896], [1.901, 12.014, 10.301], [1.749, 8.608, 8.276], [13.615, 12.338, 4.104], [6.19, 10.48, 11.66], [0.732, 5.976, 10.752], [3.162, 2.451, 4.415], [2.552, 4.284, 0.237], [4.959, 2.456, 11.787], [13.785, 2.605, 12.451], [3.671, 7.113, 2.333], [10.021, 14.03, 8.956]], "Sb": [[0.401, 12.981, 0.382], [3.562, 0.776, 8.968], [5.937, 13.041, 2.806], [11.307, 8.989, 12.507], [9.509, 10.577, 3.824], [6.307, 1.91, 7.901], [10.473, 7.485, 2.703], [1.802, 6.774, 13.902], [2.307, 0.015, 6.403], [6.171, 12.84, 12.901], [7.627, 10.415, 7.463], [0.1, 8.384, 3.737], [6.984, 9.273, 13.971], [12.804, 8.979, 1.449], [8.388, 2.547, 5.61], [5.142, 11.272, 0.67], [12.776, 13.375, 12.105], [8.535, 4.086, 3.044], [7.386, 14.057, 9.455], [3.403, 11.674, 6.272], [12.28, 1.878, 4.376], [8.755, 13.296, 2.819], [1.609, 12.986, 3.067], [11.374, 1.388, 12.764]], "Si": [[9.824, 6.947, 11.782], [14.181, 5.64, 8.554], [12.797, 8.826, 10.271], [11.174, 12.343, 10.266], [11.843, 10.118, 6.946], [2.414, 3.096, 8.444], [8.031, 10.22, 10.13], [9.902, 11.215, 6.327], [0.161, 11.929, 8.604], [9.801, 10.928, 11.514], [13.371, 4.951, 12.023], [2.091, 10.021, 11.668], [12.283, 6.916, 8.937], [8.135, 3.74, 11.452], [4.251, 9.105, 11.295], [12.61, 13.958, 5.571], [6.43, 7.395, 4.411], [8.605, 0.002, 5.214], [12.545, 10.85, 9.075], [1.184, 10.585, 7.017], [2.149, 14.279, 11.051]], "Te": [[10.992, 2.866, 6.662], [2.361, 10.263, 3.254], [9.849, 3.788, 9.535], [7.538, 6.01, 6.258], [5.075, 3.737, 14.169], [8.53, 2.064, 1.1], [6.502, 13.645, 6.488], [1.383, 10.149, 14.046], [5.782, 2.375, 3.688], [6.791, 9.892, 4.232], [13.91, 1.244, 1.637], [11.843, 6.489, 4.96], [4.231, 11.887, 9.046], [4.042, 7.637, 5.057], [4.927, 7.409, 13.069], [3.914, 3.999, 6.584], [2.58, 4.148, 10.763], [12.298, 11.85, 1.862], [4.24, 7.996, 8.984], [8.923, 12.21, 13.535], [6.129, 4.373, 10.097], [1.07, 6.686, 6.683], [2.844, 0.195, 13.494], [2.367, 4.734, 2.823], [8.776, 5.284, 13.38], [7.592, 1.375, 12.143], [0.104, 3.344, 5.269], [7.98, 7.62, 10.074], [13.496, 5.976, 14.338], [11.162, 4.722, 2.047], [6.383, 6.383, 2.117]]}}, "run_times": ["melt and quench on a learned NEP in LAMMPS, and an anneal on PET-MAD-S 1.6, 6 runs (100 atoms): 1,052 to 1,290 s each on 4 vCPUs (AMD EPYC).", "r²SCAN+rVV10 relaxation in VASP, 6 runs (100 atoms): 471 to 978 s each on 16 vCPUs (AMD EPYC, Intel Xeon).", "r²SCAN response to a field in VASP, with no result, 3 runs: 76 to 8,834 s each on 16 vCPUs (AMD EPYC, Intel Xeon).", "r²SCAN+rVV10 elastic constants in VASP, 6 runs (100 atoms): 740 to 1,308 s each on 16 vCPUs (AMD EPYC, Intel Xeon).", "HSE06 levels in VASP, 4 runs (100 atoms): 150 to 231 s each on 16 vCPUs (Intel Xeon).", "r²SCAN optical spectrum in VASP, 4 runs (100 atoms): 535 to 724 s each on 16 vCPUs (AMD EPYC, Intel Xeon).", "r²SCAN response to a field in VASP (100 atoms): 1,565 s on 16 vCPUs (Intel Xeon).", "r²SCAN+rVV10 force constants in VASP (100 atoms): 1,070 s on 16 vCPUs (AMD EPYC)."]}